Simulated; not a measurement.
{"formula": "TiCo3", "space_group": "Pm-3m", "property": "Bader charges", "method": {"name": "r²SCAN, with Bader's analysis of the density", "program": "our DFT code", "known_error": "In our tests on over 100 crystals, our DFT code's and VASP's mean charges of an element differed by 0.01 e in the median, and by about 0.3 e at most, in perchlorates, where our DFT code's match a calculation with all the electrons."}, "notes": ["A Bader charge is not an oxidation state: in a salt it's usually smaller, and in an alloy it also counts how the atoms share the space.", "Our own script averages the atoms' charges, and gives any maximum of the density on a bond between two like atoms of a non-metal or metalloid to those atoms.", "Electrons between the atoms, as in an electride, count as an atom's unless the density has a maximum there.", "The remaining notes are on the crystal's structure and ground state.", "r²SCAN puts the magnetic metals Cr, Fe and Co too low in energy beside many of their compounds, so one that has been made can seem unstable, most of all where that element is among its competing phases.", "r²SCAN can give a metal moments that are too large, or that the real one lacks, and can choose the wrong order."], "caution": "The crystal's structure or ground state is in some doubt; see the notes after the results.", "structure": {"cell": {"a": 3.587}, "sites": [["Ti", "1a", 0, 0, 0], ["Co", "3c", 0, 0.5, 0.5]], "relaxed_in": "r²SCAN", "starting_structure": "a measured one from the Crystallography Open Database"}, "values": {"mean_charges_e": {"Ti": 1.38, "Co": -0.46}, "mean_basin_volumes_Å3": {"Ti": 8.8, "Co": 12.4}}, "ground_state": {"method": "r²SCAN", "program": "our DFT code", "energy_above_hull_meV_per_atom": 44, "magnetic_order": "ferrimagnetic"}, "notes_on_the_results": {"notes": ["The remaining notes are on the crystal's structure and ground state.", "Learned potentials relaxed some other structures of this formula and put them higher, and DFT didn't calculate them, so one may still be lower."]}, "run_times": {"this_property": ["Our DFT code, r²SCAN single point with Bader charges (4 atoms, 4,394 k-points, spin-polarised): 60 s on 4 vCPUs (Intel Xeon)."]}}